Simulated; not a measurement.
{"formula": "Fr4IBr3", "space_group": "Cmmm", "property": "band gap", "method": {"name": "HSE06, without phonons or spin–orbit coupling, but for the values that name the coupling", "program": "dft"}, "notes": ["The change that spin–orbit coupling makes to the gap is from HSE06 made self-consistent with it.", "The remaining notes are on the crystal's structure and ground state.", "Nearly all the compounds of Fr from which the hull is built are copies of like elements' compounds, so a missing competing phase is likelier than usual."], "values": {"band_gap_eV": 4.66, "gap_type": "direct", "valence_top_at": "Γ", "conduction_bottom_at": "Γ", "least_direct_gap_eV": 4.66, "band_gap_with_spin_orbit_eV": 4.33, "least_direct_gap_with_spin_orbit_eV": 4.33}, "structure": {"cell": {"a": 10.584, "b": 14.973, "c": 5.294}, "sites": [["Fr", "4g", 0.2376, 0, 0], ["Fr", "4j", 0, 0.2441, 0.5], ["I", "2c", 0.5, 0, 0.5], ["Br", "2d", 0, 0, 0.5], ["Br", "4e", 0.25, 0.25, 0]], "relaxed_in": "r²SCAN+rVV10", "starting_structure": "a guess, made by putting other elements into another crystal's structure, with its cell estimated from like compounds, by learned potentials and a fit to DFT's volumes"}, "ground_state": {"method": "r²SCAN+rVV10", "program": "dft", "energy_above_hull_meV_per_atom": 61, "band_gap_eV": 4.07, "band_gap_with_spin_orbit_eV": 3.77, "magnetic_order": "none"}, "notes_on_the_results": {"on_the_method": {"known_error": "In our tests on ten ionic halides to which it gave 4 to 6 eV, HSE06 was 1.1 to 2.6 eV narrower than the measured band gap."}}, "run_times": {"this_property": ["HSE06 single point with band energies (8 atoms, 12 k-points, bands at 4 k-points): 20 s on 16 vCPUs (Intel Xeon).", "HSE06 single point (8 atoms, 12 k-points): 10 s on 16 vCPUs (Intel Xeon).", "HSE06+SOC single point (8 atoms, 12 k-points): 3.1 min on 32 vCPUs (Intel Xeon).", "Together these used 1.8 vCPU-hours."]}}